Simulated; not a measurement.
{"formula": "Ti3NbS8", "space_group": "R-3m", "property": "relaxed structure and formation energy", "method": {"name": "r²SCAN+rVV10", "program": "dft", "known_error": "On layered crystals in our tests, it missed measured formation enthalpies by 0.08 eV per atom and volumes by 1.9% on average. Its competing phases and elements may have used one too. Put on one zero, their energies agreed within 0.13 meV per atom in nine of ten, but about one magnetic run in fifty ended in another state."}, "notes": ["A learned potential took the relaxation's first steps, and DFT finished it. No distortion of lower symmetry was looked for, except any that an order of spins or orbitals brings, so the crystal may be unstable against one.", "The hull is built from a list of measured and predicted phases of these elements, in the same method. Most of those were relaxed by a learned potential and then loosely by DFT, which in a few left the potential's cell as it was.", "In our tests the cohesive energies of 22 transition metals missed by 0.4 eV per atom on average, and a compound carries its elements' errors in proportion.", "The states at the Fermi level are averaged over about 0.1 eV.", "A label such as S1 counts that element's sites, in the structure's order.", "The formation energy is relative to ω-Ti (lower in r²SCAN+rVV10 than its usual form), bcc Nb and orthorhombic S₈.", "Our list of phases has no other structure of this formula, so none was compared."], "values": {"formation_energy_eV_per_atom": -1.421, "energy_above_hull_meV_per_atom": 22, "cohesive_energy_eV_per_atom": 5.27, "band_gap_eV": 0.0, "states_at_fermi_level_per_eV_per_atom": 0.38, "unenhanced_sommerfeld_coefficient_mJ_per_K2_per_mol_of_atoms": 0.89, "density_g_per_cm3": 3.44, "volume_Å3_per_atom": 19.84, "magnetic_order": "none", "dimensions_of_bonding": 2, "is_polar": false, "nearest_neighbours_Å": {"Ti–S": 2.42, "Nb–S": 2.46}, "neighbours": {"Ti": "6 S (2 at 2.42 and 4 at 2.43 Å) [TiS₆ octahedron]", "Nb": "6 S at 2.46 Å [NbS₆ octahedron]", "S1": "3 Ti at 2.42 Å", "S2": "2 Ti at 2.43 Å and 1 Nb at 2.46 Å"}, "shortest_distances_of_other_pairs_Å": {"Ti–Ti": 3.4, "Ti–Nb": 3.4}, "lowest_mixture_of_other_formulas": [{"formula": "TiS2", "space_group": "P-3m1", "share_of_atoms": 0.708, "formation_energy_eV_per_atom": -1.515, "structure_is_from": "the Materials Project"}, {"formula": "TiNb4S8", "space_group": "P6_3/mmc", "share_of_atoms": 0.181, "formation_energy_eV_per_atom": -1.45, "structure_is_from": "the Materials Project"}, {"formula": "NbS3", "space_group": "P2_1/m", "share_of_atoms": 0.111, "formation_energy_eV_per_atom": -0.973, "structure_is_from": "the Materials Project"}], "energy_above_that_mixture_meV_per_atom": 22}, "structure": {"cell": {"a": 6.799, "c": 17.836}, "sites": [["Ti", "9d", 0.5, 0, 0.5], ["Nb", "3b", 0, 0, 0.5], ["S", "6c", 0, 0, 0.246], ["S", "18h", 0.1648, 0.8352, 0.0855]], "relaxed_in": "r²SCAN+rVV10", "before_relaxation": {"source": "a calculated one from the Alexandria database", "space_group": "C2/m", "cell": {"a": 11.776, "b": 6.797, "c": 7.789, "beta": 121.03}, "sites": [["Ti", "2a", 0, 0, 0], ["Ti", "4e", 0.25, 0.25, 0], ["Nb", "2b", 0, 0.5, 0], ["S", "4i", 0.2397, 0, 0.2145], ["S", "4i", 0.2562, 0, 0.78], ["S", "8j", 0.0097, 0.2465, 0.78]]}}, "notes_on_the_results": {"notes": ["The crystal's relaxation began in space group C2/m with 12 atoms in the primitive cell, and ended within 0.03 Å of the higher symmetry of space group R-3m.", "Through its 6 S, Ti shares edges with 4 Ti and 2 Nb. Through its 6 S, Nb shares edges with 6 Ti.", "The strongest bonds, judged by their lengths, form layers, and the shortest contact between those is S–S at 3.62 Å.", "The relaxed crystal is itself among the listed phases, one from Alexandria.", "No lower state came from starting with parallel or opposed spins."]}, "run_times": {"relaxation_and_ground_state": ["The learned potential PET-MAD, first guess at the structure, which DFT may not use (12 atoms): 11 s on 4 vCPUs (AMD EPYC).", "r²SCAN+rVV10 single point (12 atoms, 48 k-points, spin-polarised): 17 s on 4 vCPUs (AMD EPYC).", "r²SCAN+rVV10 single point, 8 runs (light settings): from 6 s (12 atoms, 144 k-points) to 19 s (24 atoms, 72 k-points, spin-polarised) on 16 vCPUs (AMD EPYC), summing to 97 s.", "r²SCAN+rVV10 relaxation, 2 runs (12 atoms): 14 s (384 k-points, 2 steps) and 15 s (144 k-points, 8 steps) on 16 vCPUs (AMD EPYC).", "r²SCAN+rVV10 single point with band energies (12 atoms, 192 k-points, bands at 264 k-points): 11 s on 16 vCPUs (AMD EPYC).", "Together these used 38 vCPU-minutes."]}}